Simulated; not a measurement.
{"title": "The resistivity that dilute P adds to NiSi", "method": "Plane-wave PAW DFT in our DFT code, at 570 eV with a Fermi–Dirac smearing of 0.1 eV. In a small cell of 64 sites, r²SCAN relaxed each defect from one or more shaken starts with no symmetry, and the lowest end was searched for lower electronic and magnetic states in each functional but LAK, which is run without spin, and only where r²SCAN finds no moment. A moment that gains under 0.01 eV is dropped. That form, and up to two within 0.2 eV of it, were then relaxed with their symmetry held in a large cell of 192 sites at the crystal's own lattice, which chose between them. The resistivity is that of a lone defect in the infinite metal, to all orders in the large cell's self-consistent potential (on 3×3×3 k-points), and is averaged over its equivalent sites and orientations. One at.% is one defect for each 100 of the crystal's atoms. Between the sites, a separate search in that small cell began from the host's own relaxed interstitials, with the guest in the place of a neighbouring host atom. Up to five of its lowest new ends were further starts, and were ranked in the large cell too. One is taken if it's lower by about 0.02 eV or more. At the Ni site, a separate search in that small cell began with the guest in holes beside the empty site, or in the place of an unlike neighbour that had moved onto it. A few of its lowest new ends were further starts, and were ranked in the large cell too. One is taken if it's lower by about 0.02 eV or more. At the Ni site, a lower form of another sort, with the guest well off that site or a host atom off its own, is given separately, as a pair. Its gain is from the final runs, while the energies of the next lowest ends are the relaxations', so the two can differ. PBEsol, RPBE and LAK take the same structure, scaled to their own volume of the crystal. It's the cold, dilute limit, with no phonons, clusters or Kondo effect, and with no spin–orbit coupling unless that is named.", "our tests": "In our r²SCAN tests on about ten symmetric defects in six good metals, a denser mesh or a smearing of 0.04 eV changed the resistivity by at most 2%, and a cell of half the size by at most 4% (or 5% for one very weak scatterer). On 28 impurities' places, about twice as many fresh starts of the same kinds found nothing lower by more than about 0.01 eV, but other kinds of start often did. The functionals' spread is no bound on the error. Every guest between the sites also had a separate search, which began with it in a host atom's place. That found a lower form for about one in twelve, all in compounds, and their records give that form or tell of it. About half of all the guests between the sites also had a wider search in VASP, which led to a form lower than ours for about 4% of them, so some of the rest probably have one too. Where H, B, C, N, O, F, P, S, Cl or Ar stands for a host atom, it was also searched from farther off that site. That found a lower form or pair at about one site in five, as their records say. Other guests had that search only in a few roomy hosts. About 600 of the searched sites also had a wider search in VASP, which led to a still lower form or pair at about 4% of them, so some of the rest probably have one too.", "lab check": "This method passed its lab check on elemental metals. The main method differed from the measured residual resistivities of 67 solutes and vacancies, in 12 elemental metals, by 30% on average, where our limit for passing is 35%. The 6 vacancies were off by a factor of 1.6 on average (5 too high), and the 12 solutes in cobalt by a factor of 1.6 on average (11 too low). The worst was a magnetic solute, too low by a factor of 4.9 in r²SCAN, but within a quarter in three other functionals. The main method differed from 6 less certain values, among them Ru's only two, by a factor of 2.3 on average. We found no measurement for Rh, Ir or a compound.", "host": {"formula": "NiSi", "structure": "MnP type", "space group": "Pnma (62)", "a, b and c in r²SCAN, Å": [5.112, 3.343, 5.573]}, "defects": [{"defect": "P as an extra atom that has pushed Si off its site", "the added resistivity in the dilute limit, in µΩ·cm per at.%, as a mean over directions": {"r²SCAN": 32.4, "PBEsol": 31.8, "RPBE": 32.6, "LAK": 33.4}, "the methods' range, as % of their mean": 5, "that resistivity along each axis, in r²SCAN": {"a": 23.6, "b": 31.9, "c": 41.8}, "that resistivity from the small cell, in r²SCAN": {"relaxed": 33.0}, "the relaxed defect, in r²SCAN": {"nearest atoms' distances from it, Å (and those of their sites in the perfect crystal)": ["1 Ni at 2.19 (2.20)", "1 Si at 2.23 (0.25)", "1 Ni at 2.26 (2.23)", "1 Ni at 2.28 (2.24)", "1 Ni at 2.28 (2.30)", "1 Si at 2.52 (2.46)", "1 Ni at 2.57 (2.59)"], "largest move of a host atom, Å": 2.0, "its distance from the nearest site, which is Si's, Å": 0.25, "host atoms that moved over 1 Å": ["Ni by 1.77 Å, to 1.77 Å from the nearest site, which is its own", "Si by 2.00 Å, to 0.45 Å from the nearest site, which is Ni's"], "swelling of the crystal at a fixed number of sites, Å³, from the stress": 18.3, "Bader charge, e": -0.76, "host atoms' median Bader charges, e": {"Ni": -0.53, "Si": 0.53}}, "search": {"starts": 7, "of which ended in this form": 1, "next lowest ends, in r²SCAN": [{"eV higher, in the large cell": 0.02, "nearest atoms": {"Ni": 2, "Si": 4}, "shortest distance, Å": 2.14}, {"eV higher, in the large cell": 0.13, "nearest atoms": {"Ni": 5, "Si": 1}, "shortest distance, Å": 2.25}, {"eV higher, in the large cell": 1.34, "nearest atoms": {"Ni": 3, "Si": 2}, "shortest distance, Å": 2.05}]}, "doubts": ["Some of these results are doubtful; see the notes after them."], "notes_on_the_results": {"doubts": ["A host atom has moved 2.00 Å from its site, so the method is less reliable for it.", "Another form lies within 0.04 eV, and may be the real one."]}}, {"defect": "P on the Ni site", "the added resistivity in the dilute limit, in µΩ·cm per at.%, as a mean over directions": {"r²SCAN": 31.6, "PBEsol": 30.8, "RPBE": 30.9, "LAK": 32.4}, "the methods' range, as % of their mean": 5, "that resistivity along each axis, in r²SCAN": {"a": 24.6, "b": 29.2, "c": 41.0}, "that resistivity from the small cell, in r²SCAN": {"relaxed": 31.6, "with the host's atoms left on their sites": 33.3}, "the relaxed defect, in r²SCAN": {"nearest atoms' distances from it, Å (and those of their sites in the perfect crystal)": ["2 Si at 2.26 (2.09)", "1 Si at 2.38 (2.01)", "1 Si at 2.42 (2.53)", "1 Ni at 2.44 (2.61)", "1 Ni at 2.49 (2.53)", "2 Si at 2.64 (2.55)"], "largest move of a host atom, Å": 0.38, "distance from the site's middle, Å": 0.41, "swelling of the crystal at a fixed number of sites, Å³, from the stress": 8.2, "Bader charge, e": -1.41, "host atoms' median Bader charges, e": {"Ni": -0.52, "Si": 0.52}}, "search": {"starts": 2, "of which ended in this form": 2}, "notes_on_the_results": {"doubts": ["In r²SCAN it's only metastable, since the same atoms are 0.27 eV lower as a pair: P on one of Si's sites, near Si on the Ni site."]}}, {"defect": "P on the Si site", "the added resistivity in the dilute limit, in µΩ·cm per at.%, as a mean over directions": {"r²SCAN": 2.47, "PBEsol": 2.4, "RPBE": 2.56, "LAK": 2.51}, "the methods' range, as % of their mean": 6, "that resistivity along each axis, in r²SCAN": {"a": 1.95, "b": 2.69, "c": 2.78}, "that resistivity from the small cell, in r²SCAN": {"relaxed": 2.54, "with the host's atoms left on their sites": 3.22}, "the relaxed defect, in r²SCAN": {"nearest atoms' distances from it, Å (and those of their sites in the perfect crystal)": ["1 Ni at 2.20 (2.22)", "2 Ni at 2.27 (2.33)", "1 Ni at 2.31 (2.33)", "2 Ni at 2.36 (2.39)", "2 Si at 2.67 (2.64)"], "largest move of a host atom, Å": 0.07, "swelling of the crystal at a fixed number of sites, Å³, from the stress": 0.1, "Bader charge, e": -0.34, "host atoms' median Bader charges, e": {"Ni": -0.52, "Si": 0.52}}, "search": {"starts": 2, "of which ended in this form": 2}}], "lower pairs": [{"defect": "P on one of Si's sites, near Si on the Ni site", "the added resistivity in the dilute limit, in µΩ·cm per at.%, as a mean over directions": {"r²SCAN": 24.9, "PBEsol": 24.4, "RPBE": 24.8, "LAK": 25.6}, "the methods' range, as % of their mean": 5, "its energy less that of P on the Ni site, which has the same atoms, eV": {"r²SCAN": -0.27, "PBEsol": -0.22, "RPBE": -0.17}, "that resistivity along each axis, in r²SCAN": {"a": 16.7, "b": 24.7, "c": 33.4}, "that resistivity from the small cell, in r²SCAN": {"relaxed": 25.9}, "the relaxed defect, in r²SCAN": {"nearest atoms' distances from it, Å (and those of their sites in the perfect crystal)": ["1 Ni at 2.19 (2.21)", "1 Ni at 2.27 (2.27)", "1 Ni at 2.28 (2.28)", "1 Ni at 2.31 (2.34)", "1 Si at 2.32 (0.16)", "1 Ni at 2.50 (2.51)", "1 Si at 2.57 (2.53)"], "largest move of a host atom, Å": 2.17, "distance from the site's middle, Å": 2.45, "its distance from the nearest site, which is Si's, Å": 0.16, "host atoms that moved over 1 Å": ["Si by 2.17 Å, to 0.14 Å from the nearest site, which is Ni's"], "swelling of the crystal at a fixed number of sites, Å³, from the stress": 6.2, "Bader charge, e": -0.67, "host atoms' median Bader charges, e": {"Ni": -0.52, "Si": 0.52}}, "search": {"starts": 3, "of which ended in this form": 1, "next lowest ends, in r²SCAN": [{"eV higher, in the large cell": 0.28, "nearest atoms": {"Si": 6, "Ni": 2}, "shortest distance, Å": 2.26}]}}], "where it sits": {"about": "Each place's energy over the lowest one's, in eV, with any host atom that it replaces returned to the crystal. Vibrations are left out, and this doesn't say how much dissolves. Those of the lower pairs that have a displaced host atom are left out of all this, and can be the lowest near a bound. The energies depend on the host's chemical potentials, and are given at the two outer bounds, where one of its own point defects costs nothing. A compound that forms a second phase first can stop an eV or more short of either. A functional is left out if those defects lack it, or if in it they would form by themselves. A place that is lowest at both bounds is lowest at any composition, and otherwise these don't settle it.", "at the bound that is rich in Ni": {"as an extra atom that has pushed Si off its site": {"r²SCAN": 3.66, "PBEsol": 3.64, "RPBE": 3.26}, "on the Ni site": {"r²SCAN": 4.26, "PBEsol": 4.14, "RPBE": 3.71}, "on the Si site": {"r²SCAN": 0.0, "PBEsol": 0.0, "RPBE": 0.0}}, "at the bound that is rich in Si": {"as an extra atom that has pushed Si off its site": {"r²SCAN": 1.56, "PBEsol": 1.57, "RPBE": 1.42}, "on the Ni site": {"r²SCAN": 0.05, "PBEsol": 0.01, "RPBE": 0.0}, "on the Si site": {"r²SCAN": 0.0, "PBEsol": 0.0, "RPBE": 0.04}}, "halfway between those": {"as an extra atom that has pushed Si off its site": {"r²SCAN": 2.61, "PBEsol": 2.6, "RPBE": 2.32}, "on the Ni site": {"r²SCAN": 2.15, "PBEsol": 2.08, "RPBE": 1.84}, "on the Si site": {"r²SCAN": 0.0, "PBEsol": 0.0, "RPBE": 0.0}}}, "series": ["The resistivity of P between the sites in conductors for wiring", "The resistivity of foreign atoms between the sites of NiSi", "The resistivity of P in place of an atom in conductors for wiring", "The resistivity of foreign atoms on the Ni site of NiSi", "The resistivity of foreign atoms on the Si site of NiSi", "The resistivity of P paired with a vacancy or a displaced atom in conductors for wiring"], "structures, in r²SCAN": {"crystal": {"primitive vectors, Å": [[0.0, -3.3428, 0.0], [-5.1118, 0.0, 0.0], [0.0, 0.0, -5.5733]], "atoms, Å": ["Ni -5.0729 -2.5071 -1.7332", "Ni -2.5949 -0.8357 -4.5198", "Ni -0.039 -0.8357 -3.8401", "Ni -2.517 -2.5071 -1.0535", "Si -4.1978 -2.5071 -5.1098", "Si -3.47 -0.8357 -2.3232", "Si -0.914 -0.8357 -0.4635", "Si -1.6419 -2.5071 -3.2501"], "supercell, in primitive vectors": [[-3, 2, 0], [-3, -2, 0], [3, 0, 2]]}, "P as an extra atom that has pushed Si off its site": {"place in the crystal, Å": [-6.769, 3.965, -3.114], "nearest atoms, from there": ["P 0 0 0", "Ni 1.665 0.207 1.4", "Si -0.84 1.822 -0.971", "Ni -0.908 -1.545 -1.383", "Ni -0.857 0.146 2.104", "Ni 1.607 -1.447 -0.725", "Si -1.84 -1.521 0.823", "Ni 1.554 1.895 -0.767", "Si -1.973 1.914 1.155", "Si 0.768 -1.498 2.709", "Si 0.029 -3.196 -0.107", "Si 2.54 0.231 -2.014", "Si -2.55 -0.117 -2.047", "Si 0.738 1.895 2.677", "Si 0.768 -1.485 -2.939", "Si 0.587 1.879 -2.987", "Si 3.296 -1.45 0.797", "Ni -3.418 0.151 1.401", "Ni -0.816 0.026 -3.626", "Si 0.014 3.733 -0.008", "Ni 1.712 -3.132 1.392", "Si 3.267 1.882 0.769", "Ni -0.854 -3.143 2.072", "Ni -3.522 -1.545 -0.681", "Ni -2.091 1.868 -2.754", "Ni -3.415 1.869 -0.683", "Ni 1.707 3.557 1.418"]}, "P on the Ni site": {"place in the crystal, Å": [-5.073, -2.507, -1.733], "nearest atoms, from there": ["P -0.043 0 0.406", "Si -1.459 0 -1.552", "Ni 2.38 0 0.656", "Si 1.586 -1.783 -0.651", "Si 1.586 1.783 -0.651", "Si -0.944 1.826 1.391", "Si -0.944 -1.826 1.391", "Ni -2.519 0 0.682", "Si 0.962 0 2.567", "Ni -0.077 1.806 -2.209", "Ni -0.077 -1.806 -2.209", "Ni 0.002 -3.389 0.001", "Ni 0.002 3.389 0.001", "Si 0.817 0 -3.351", "Si 3.364 0 -1.492", "Si -3.461 1.643 -0.592", "Si -3.461 -1.643 -0.592", "Ni -0.087 -1.751 3.543", "Ni -0.087 1.751 3.543", "Si -1.683 3.361 -1.52", "Si -1.683 -3.361 -1.52", "Ni 2.45 -1.667 -2.797", "Ni 2.45 1.667 -2.797", "Ni 2.478 1.707 2.795", "Ni 2.478 -1.707 2.795", "Si 0.891 3.377 2.202", "Si 0.891 -3.377 2.202"]}, "P on the Si site": {"place in the crystal, Å": [-4.198, -2.507, -5.11], "nearest atoms, from there": ["P 0.016 0 -0.041", "Ni -0.935 1.612 1.244", "Ni -0.935 -1.612 1.244", "Ni 1.657 0 -1.513", "Ni -0.871 0 -2.176", "Ni 1.589 -1.65 0.589", "Ni 1.589 1.65 0.589", "Si -1.851 -1.684 -0.942", "Si -1.851 1.684 -0.942", "Si 2.567 0 1.882", "Si -2.58 0 1.885", "Si 0.728 -1.664 2.799", "Si 0.728 1.664 2.799", "Si -0.005 -3.346 0.008", "Si -0.005 3.346 0.008", "Si 0.736 1.683 -2.806", "Si 0.736 -1.683 -2.806", "Ni -0.878 0 3.386", "Ni -3.429 0 -1.514", "Si 3.283 1.673 -0.925", "Si 3.283 -1.673 -0.925", "Ni -3.507 1.664 0.59", "Ni -3.507 -1.664 0.59", "Ni 1.678 3.34 -1.515", "Ni 1.678 -3.34 -1.515", "Ni -0.875 3.337 -2.194", "Ni -0.875 -3.337 -2.194"]}, "P on one of Si's sites, near Si on the Ni site": {"place of the site that lost its atom, Å": [-5.073, -2.507, -1.733], "nearest atoms, from there": ["Si -0.017 -0.087 0.11", "Si -1.699 0.005 -1.6", "Si -0.937 1.747 1.349", "P -0.943 -1.794 1.375", "Si 1.633 1.768 -0.637", "Ni 2.411 -0.013 0.64", "Si 1.676 -1.788 -0.653", "Ni -2.514 0.003 0.642", "Si 0.959 0.03 2.434", "Ni -0.071 -1.676 -2.1", "Ni -0.071 1.708 -2.136", "Ni 0.006 3.364 0.003", "Ni 0 -3.365 0.015", "Si 0.866 0.008 -3.392", "Si 3.41 0.004 -1.515", "Ni -0.085 -1.71 3.476", "Ni -0.085 1.722 3.514", "Si -3.496 1.668 -0.587", "Si -3.504 -1.665 -0.608", "Si -1.675 3.357 -1.513", "Si -1.672 -3.352 -1.527", "Ni 2.472 -1.699 2.78", "Ni 2.469 1.674 -2.797", "Ni 2.47 -1.669 -2.8", "Ni 2.484 1.71 2.785", "Si 0.881 3.374 2.2", "Si 0.898 -3.385 2.209", "Ni -2.608 -1.669 2.794", "Ni -2.536 -3.32 0.681", "Si -1.688 0.011 4.085", "Si -0.956 -5.047 1.273", "Si -1.701 -3.371 4.096"]}}, "run_times": ["r²SCAN relaxation of the perfect crystal in our DFT code (8 atoms): 19 s on 8 vCPUs (AMD EPYC).", "r²SCAN relaxations from several starts, without symmetry, in our DFT code, 7 runs (64 to 65 atoms): 295 to 2,409 s each on 16 vCPUs (AMD EPYC, Intel Xeon).", "r²SCAN relaxation in our DFT code, 7 runs (192 to 193 atoms): 329 to 943 s each on 16 vCPUs (AMD EPYC, AMD EPYC 9755).", "r²SCAN search for lower electronic states in our DFT code, 4 runs (64 to 65 atoms): 383 to 699 s each on 16 vCPUs (AMD EPYC, AMD EPYC 9755, Intel Xeon).", "PBEsol stresses of the perfect crystal, for its volume, in our DFT code (8 atoms): 35 s on 8 vCPUs (AMD EPYC).", "PBEsol search for lower electronic states in our DFT code, 4 runs (64 to 65 atoms): 170 to 374 s each on 16 vCPUs (AMD EPYC, AMD EPYC 9755, Intel Xeon).", "RPBE stresses of the perfect crystal, for its volume, in our DFT code (8 atoms): 35 s on 8 vCPUs (AMD EPYC).", "RPBE search for lower electronic states in our DFT code, 4 runs (64 to 65 atoms): 177 to 340 s each on 16 vCPUs (AMD EPYC).", "r²SCAN residual resistivity in our DFT code, 10 runs (64 to 193 atoms): 117 to 1,323 s each on 16 vCPUs (AMD EPYC, Intel Xeon).", "PBEsol residual resistivity in our DFT code, 4 runs (192 to 193 atoms): 306 to 511 s each on 16 vCPUs (AMD EPYC, Intel Xeon 6975P-C).", "RPBE residual resistivity in our DFT code, 4 runs (192 to 193 atoms): 311 to 983 s each on 16 vCPUs (AMD EPYC, AMD EPYC 9755, Intel Xeon).", "LAK stresses of the perfect crystal, for its volume, in our DFT code (8 atoms): 39 s on 8 vCPUs (AMD EPYC).", "LAK residual resistivity in our DFT code, 4 runs (192 to 193 atoms): 341 to 1,164 s each on 16 vCPUs (AMD EPYC, AMD EPYC 9755, Intel Xeon).", "r²SCAN single point on the perfect supercell in our DFT code, 2 runs (64 to 192 atoms): 13 to 29 s each on 16 vCPUs (AMD EPYC).", "PBEsol single point on the perfect supercell in our DFT code (192 atoms): 24 s on 16 vCPUs (AMD EPYC).", "RPBE single point on the perfect supercell in our DFT code (192 atoms): 25 s on 16 vCPUs (AMD EPYC).", "r²SCAN stresses of the perfect crystal, for its volume, in our DFT code (8 atoms): 59 s on 8 vCPUs (AMD EPYC)."]}